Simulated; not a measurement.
{"formula": "C4H6NO5Rh", "space_group": "P2_1/c", "property": "orbital make-up of the electronic states", "method": {"name": "r²SCAN+rVV10, with Löwdin's projections of the states", "program": "our DFT code", "known_error": "In our tests on 61 crystals, our DFT code and VASP agreed within 0.05 eV on a centre and 1 point on a share nine times in ten, but another choice of orbitals often changes a share by 10 to 60% of itself, and typically moves a centre by 0.1 eV, or by 0.3 for an early metal's d and 0.7 for a metal's p."}, "notes": ["Our DFT code projects the states on free atoms' orbitals, made orthogonal by Löwdin's method, and our own script averages over energy, so counts and shares are approximate.", "A shell's centre is the mean energy of the middle 80% of its filled states, over all its element's atoms, and its marks are the means around their 10% and 90% points. Its count includes its share of the bonds, so a formally empty shell has one too.", "What a shell has below the lowest energy that is counted, as in the 2s bands of N, O and F, is left out, so its count can be short.", "Energies are from the valence-band top, and states are counted down to −12 eV. A shell may have gaps between its marks, so its centre is a mean and needn't be a level. Weight in a distant band can pull a mark far out, and the centre too.", "The shares of the highest filled and the lowest empty state are means over any states that are degenerate with them. Those within 0.3 eV can differ, since a flatter band nearby can outweigh that state.", "The rest of the states lies in shells that aren't named, such as most elements' outer s, or in no orbital, as between the atoms. Most metals' empty p shells aren't projected on, so their neighbours' counts and shares take in part of that weight."], "caution": "The crystal's structure or ground state is in some doubt; see the notes after the results.", "structure": {"cell": {"a": 8.019, "b": 11.106, "c": 9.055, "beta": 122.05}, "sites": [["N", "4e", 0.227, 0.0833, 0.1082], ["H", "4e", -0.0082, 0.1761, 0.5191], ["H", "4e", 0.0681, 0.0605, 0.6793], ["H", "4e", 0.1039, 0.661, 0.2887], ["H", "4e", 0.1944, 0.1982, 0.7378], ["H", "4e", 0.2356, 0.6403, 0.52], ["H", "4e", 0.347, 0.6008, 0.4031], ["Rh", "4e", 0.3803, 0.0275, 0.3441], ["C", "4e", 0.1177, 0.1338, 0.6315], ["C", "4e", 0.2471, 0.6647, 0.4092], ["C", "4e", 0.2568, 0.0857, 0.5835], ["C", "4e", 0.3344, 0.7124, 0.9381], ["O", "4e", 0.2032, 0.0923, 0.424], ["O", "4e", 0.2614, 0.6406, 0.8092], ["O", "4e", 0.2999, 0.134, 0.0443], ["O", "4e", 0.4169, 0.0406, 0.7045], ["O", "4e", 0.4766, 0.6886, 0.0913]], "relaxed_in": "r²SCAN+rVV10", "starting_structure": "a measured one from the Crystallography Open Database"}, "values": {"filled_shells": {"N 2p": {"electrons_per_atom": 2.8, "centre_eV": -7.09, "lower_mark_eV": -8.6, "upper_mark_eV": -0.9}, "H 1s": {"electrons_per_atom": 0.6, "centre_eV": -5.67, "lower_mark_eV": -8.9, "upper_mark_eV": -4.2}, "Rh 4d": {"electrons_per_atom": 7.5, "centre_eV": -2.53, "lower_mark_eV": -7.2, "upper_mark_eV": -0.6}, "C 2p": {"electrons_per_atom": 2.5, "centre_eV": -5.98, "lower_mark_eV": -8.2, "upper_mark_eV": -3.8}, "O 2p": {"electrons_per_atom": 4.5, "centre_eV": -5.42, "lower_mark_eV": -9.0, "upper_mark_eV": -2.2}}, "shares_within_0.3_eV_of_the_valence_band_top_percent": {"O 2p": 34, "Rh 4d": 30, "N 2p": 29, "C 2p": 1, "the rest": 7}, "shares_within_0.3_eV_of_the_conduction_band_bottom_percent": {"N 2p": 52, "O 2p": 34, "Rh 4d": 11, "C 2p": 1, "the rest": 2}, "shares_of_the_highest_filled_state_percent": {"O 2p": 34, "Rh 4d": 29, "N 2p": 29, "C 2p": 1, "the rest": 7}, "shares_of_the_lowest_empty_state_percent": {"N 2p": 53, "O 2p": 34, "Rh 4d": 9, "C 2p": 1, "the rest": 2}}, "ground_state": {"method": "r²SCAN+rVV10", "program": "our DFT code", "energy_above_hull_meV_per_atom": 272, "magnetic_order": "none"}, "notes_on_the_results": {"notes": ["The remaining notes are on the crystal's structure and ground state.", "Its volume ends 6% smaller than in the measured structure from which it began. The calculation leaves out thermal and zero-point expansion.", "In our tests on crystals of molecules, so narrow a gap in r²SCAN+rVV10 was typically 25 to 40% narrower than HSE06's."]}, "run_times": {"this_property": ["Our DFT code, r²SCAN+rVV10 single point with density of states (68 atoms, 48 k-points, 320-point k-mesh for the density of states): 4.1 min on 16 vCPUs (Intel Xeon)."]}}